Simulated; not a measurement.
{"material": "amorphous SiO₂/largely crystalline HfO₂ with an oxide layer of 75% Al and 25% Eu", "family": "dipole layers between amorphous silica and largely crystalline hafnia", "design": {"dopant": "Eu", "codopant": "Al", "share": 75}, "added_cations_1e14_per_cm2": {"Al": 5.44, "Eu": 1.81}, "method": "Learned potentials made this structure. NEP89 quenched the two films, and PET-MAD relaxed them, and then, with every mass set to 25 u, melted the middle of the stack at 5000 K, held it at 3200 K for 4.5 ps, cooled it to 1400 K in 9 ps and then to 100 K, and relaxed it. r²SCAN in VASP at 420 eV (PAW, Γ point, dipole correction) then relaxed it for up to 12 steps, towards 0.12 eV/Å. Atoms tagged 0 stayed where the potentials put them, and those tagged 2 moved as one body. A threshold shift is the vacuum step of a blank, which is the same stack with a layer of HfO₂, less this stack's. The learned potential is poor for open 4f shells, so it melted Y in place of Eu, and only the DFT relaxation tells the two apart. There Eu is trivalent, with its 4f electrons held in the core, so their levels are left out of the gap. Our DFT code has no PAW file of Eu, Gd or Yb with 4f in the core, so VASP calculated these cells. The undoped ones are our DFT code's.", "check_against_measurements": "This method missed its check: for six elements, differences between mean shifts were 0.32 V off, where 0.25 was allowed and predicting no change gives 0.44. That supports a large change's direction, and not its size. The other quantities are unchecked. Measured with Al alone, in other stacks: +40 mV for each 10¹⁴/cm² (Suarez-Segovia et al., IEEE Electron Device Letters), and +0.12 V for 0.56 nm of its oxide (Zheng et al., IEEE Transactions on Electron Devices, 2022). No measured shift was compared for Eu.", "limits": "There is no silicon channel, gate metal or fixed charge, and the layer was put at the interface by hand. The potentials have no explicit long-range electrostatics. PET-MAD's energies favour large dipoles more than r²SCAN's do, so it probably exaggerates differences between layers. The slab's free faces can set its gap. The melt's height is fixed by an assumed volume for each oxide, which the added thickness mostly repeats.", "note": "This is one small glass. Its step scatters from glass to glass by 0.6 to 1.2 V, depending on the layer, so only the mean of many is a prediction. A state's shares are of its weight inside VASP's PAW spheres, and another division would give other shares.", "zero_of_the_shifts": "The blank only adds HfO₂ to HfO₂, which should shift nothing, yet its vacuum step lies 0.26 ± 0.05 V from that of the stack with no layer, for an unknown cause. So the zero of these shifts is unsure by about that much, and those from the blank were mostly more negative than the measured ones.", "threshold_shift_of_all_cells_V": {"mean": 0.061, "standard_error": 0.088, "cells": 125, "mean_from_the_stack_with_no_layer": 0.329}, "r2SCAN": {"vacuum_step_hafnia_less_silica_eV": -0.537, "slab_gap_eV": 4.481, "highest_filled_state_shares": {"Si": 0.0, "O": 0.92, "Hf": 0.07, "Al": 0.0, "Eu": 0.02}, "lowest_empty_state_shares": {"Si": 0.0, "O": 0.16, "Hf": 0.83, "Al": 0.0, "Eu": 0.01}, "threshold_shift_V": 0.141, "largest_force_left_eV_per_angstrom": 0.063, "dopants": {"Al": {"effective_coordination_number": 4.03, "oxygen_bond_angstrom": 1.765, "share_of_its_oxygens_on_Si": 0.55, "share_of_its_oxygens_on_Hf": 0.45}, "Eu": {"effective_coordination_number": 6.51, "oxygen_bond_angstrom": 2.332, "share_of_its_oxygens_on_Si": 0.21, "share_of_its_oxygens_on_Hf": 0.79}}, "Si_O_Si_bridges": 41, "oxygens_on_one_Si": 14, "O_O_bonds": 0}, "structure_from_the_learned_potentials": {"cell_angstrom": [10.5, 10.5, 30.0], "elements": "Si O O Si Si Si Si O O Si Si O Si O O O O O O Si O O Si O O O O Si O Si O Si O O O O O O Si O O O Si O Si O Si Si O Si O Si Si O O Si O O O O O O O Si O Si O O O O O O O O O O Hf O O O O O O Hf Hf O Hf Hf Hf Hf O Hf O O Hf Hf Hf O O O O O O Hf Hf O O O O O O O Hf O O Hf O O O O O Hf O Hf O O O O O O O Hf O Hf O Hf Hf O O O Hf O Hf Hf Al Al O O O Al O O Eu O Al Eu O O O O O Al Al O", "tags": "11100111110010101000110110011010100010101011100001110010100110110111010111121121121111111211121121112122112111212211122121112212122112112111221111111111111111111111", "positions_angstrom": [[9.717, 8.993, 16.388], [4.195, 4.615, 10.798], [4.325, 7.156, 10.932], [3.596, 3.694, 6.846], [5.059, 10.08, 8.666], [5.096, 1.132, 14.461], [4.469, 5.808, 11.837], [7.538, 5.869, 14.843], [8.808, 1.358, 12.079], [0.626, 8.315, 11.774], [6.963, 6.134, 8.433], [6.933, 4.547, 8.724], [9.135, 10.433, 11.324], [4.485, 0.013, 5.455], [2.901, 2.255, 15.408], [4.47, 0.942, 7.97], [2.033, 0.879, 12.374], [0.477, 1.61, 8.113], [4.698, 9.013, 7.518], [1.615, 8.083, 7.305], [1.081, 4.945, 14.352], [10.109, 5.605, 9.589], [4.222, 6.594, 6.799], [10.234, 3.348, 11.271], [7.706, 3.58, 10.99], [10.227, 4.294, 7.455], [6.672, 10.283, 8.832], [3.697, 8.636, 11.155], [2.459, 3.395, 12.877], [5.058, 1.201, 6.452], [6.446, 0.292, 14.246], [3.952, 9.093, 6.054], [9.888, 0.114, 9.918], [4.401, 7.62, 5.518], [2.312, 8.982, 6.095], [0.42, 6.954, 7.232], [9.966, 7.849, 10.749], [8.428, 6.353, 7.731], [4.261, 3.286, 9.904], [5.656, 6.439, 7.541], [10.371, 9.824, 12.313], [4.059, 3.789, 8.393], [3.1, 2.037, 12.257], [3.339, 2.207, 10.664], [7.099, 3.205, 9.565], [4.502, 2.638, 6.002], [7.608, 0.792, 7.933], [0.862, 3.185, 7.93], [8.03, 2.126, 8.805], [8.306, 7.659, 10.978], [5.82, 8.366, 15.258], [0.473, 4.537, 10.455], [9.959, 5.845, 7.971], [2.048, 3.235, 6.83], [7.986, 9.284, 11.276], [10.395, 0.1, 8.366], [7.284, 7.088, 9.794], [1.39, 3.783, 9.356], [3.802, 5.15, 6.197], [4.311, 9.644, 10.028], [4.481, 1.74, 13.095], [8.996, 0.065, 7.504], [2.043, 8.595, 11.043], [1.994, 4.931, 12.97], [0.916, 9.347, 8.105], [8.828, 3.028, 11.997], [5.691, 2.532, 9.884], [3.303, 5.875, 13.004], [6.688, 1.162, 6.617], [1.245, 5.365, 11.593], [2.917, 7.122, 7.713], [8.244, 6.719, 12.263], [4.032, 2.541, 20.424], [1.814, 3.614, 19.65], [9.216, 7.564, 20.757], [6.778, 0.219, 24.545], [9.717, 6.903, 18.735], [4.917, 9.037, 19.14], [8.708, 5.996, 22.904], [3.171, 7.935, 15.213], [2.855, 10.261, 17.763], [9.972, 3.955, 22.163], [6.936, 3.893, 17.675], [2.044, 0.512, 16.026], [6.74, 10.046, 19.588], [5.497, 2.231, 15.609], [9.958, 0.757, 18.571], [2.509, 8.962, 19.398], [0.207, 2.364, 21.264], [5.306, 5.796, 23.414], [9.12, 5.22, 19.733], [5.617, 2.198, 21.555], [3.355, 0.148, 20.305], [3.619, 9.387, 23.372], [2.773, 1.794, 18.98], [10.369, 5.888, 21.521], [7.645, 7.574, 22.198], [9.74, 3.747, 16.24], [4.31, 2.374, 17.79], [2.545, 4.276, 16.878], [6.69, 4.797, 24.388], [5.829, 5.521, 12.578], [0.41, 7.497, 22.668], [5.538, 9.838, 23.354], [2.181, 5.5, 18.463], [6.742, 8.289, 20.546], [7.452, 2.662, 22.455], [6.035, 6.184, 21.566], [8.435, 1.735, 17.595], [3.427, 7.865, 20.924], [2.03, 2.459, 22.289], [0.939, 6.47, 19.797], [2.782, 0.531, 22.117], [6.104, 7.866, 23.524], [5.734, 6.86, 17.963], [6.492, 5.634, 16.568], [2.949, 7.418, 18.161], [6.424, 0.251, 21.737], [4.664, 4.083, 22.391], [8.46, 5.905, 17.316], [3.552, 6.527, 23.916], [3.037, 4.161, 21.277], [6.281, 1.527, 19.547], [6.379, 1.914, 17.512], [8.587, 9.253, 22.816], [9.931, 0.787, 22.26], [8.737, 10.316, 19.884], [8.943, 2.383, 24.494], [0.187, 7.776, 15.818], [1.879, 5.622, 21.882], [4.499, 1.273, 22.941], [1.107, 3.312, 15.707], [0.387, 5.673, 17.515], [8.22, 0.912, 23.375], [0.559, 9.016, 19.576], [10.198, 9.278, 21.498], [8.345, 4.038, 23.589], [1.245, 1.917, 17.439], [1.043, 0.968, 19.993], [3.86, 5.382, 19.799], [2.502, 7.655, 22.672], [1.497, 9.586, 22.42], [5.11, 7.055, 19.904], [8.937, 3.921, 18.11], [6.978, 9.706, 15.494], [4.035, 3.349, 16.278], [9.675, 2.614, 19.538], [8.646, 9.375, 15.274], [0.836, 7.522, 13.156], [0.763, 0.475, 13.417], [4.926, 4.787, 15.908], [6.455, 10.287, 17.231], [4.532, 8.61, 17.051], [4.14, 9.083, 12.625], [1.527, 8.06, 14.662], [9.644, 5.793, 15.381], [8.535, 3.973, 13.274], [0.527, 1.65, 14.693], [8.967, 8.524, 17.734], [4.06, 10.452, 15.131], [0.167, 10.23, 16.868], [4.384, 8.824, 14.271], [7.437, 5.435, 13.123], [1.413, 9.794, 14.537]]}, "structure_after_r2SCAN": {"cell_angstrom": [10.5, 10.5, 30.0], "elements": "Si O O Si Si Si Si O O Si Si O Si O O O O O O Si O O Si O O O O Si O Si O Si O O O O O O Si O O O Si O Si O Si Si O Si O Si Si O O Si O O O O O O O Si O Si O O O O O O O O O O Hf O O O O O O Hf Hf O Hf Hf Hf Hf O Hf O O Hf Hf Hf O O O O O O Hf Hf O O O O O O O Hf O O Hf O O O O O Hf O Hf O O O O O O O Hf O Hf O Hf Hf O O O Hf O Hf Hf Al Al O O O Al O O Eu O Al Eu O O O O O Al Al O", "tags": "11100111110010101000110110011010100010101011100001110010100110110111010111121121121111111211121121112122112111212211122121112212122112112111221111111111111111111111", "positions_angstrom": [[9.738, 9.053, 16.305], [4.259, 4.621, 10.799], [4.325, 7.164, 10.964], [3.596, 3.694, 6.846], [5.059, 10.08, 8.666], [5.086, 1.206, 14.443], [4.494, 5.811, 11.858], [7.537, 5.847, 14.916], [8.838, 1.355, 12.093], [0.652, 8.335, 11.713], [6.963, 6.134, 8.433], [6.933, 4.547, 8.724], [9.142, 10.426, 11.333], [4.485, 0.013, 5.455], [2.915, 2.268, 15.442], [4.47, 0.942, 7.97], [1.969, 0.92, 12.332], [0.477, 1.61, 8.113], [4.698, 9.013, 7.518], [1.615, 8.083, 7.305], [1.088, 4.936, 14.354], [10.1, 5.601, 9.588], [4.222, 6.594, 6.799], [10.214, 3.369, 11.275], [7.693, 3.559, 11.0], [10.227, 4.294, 7.455], [6.672, 10.283, 8.832], [3.679, 8.644, 11.133], [2.428, 3.402, 12.87], [5.058, 1.201, 6.452], [6.447, 0.412, 14.158], [3.952, 9.093, 6.054], [9.878, 0.106, 9.916], [4.401, 7.62, 5.518], [2.312, 8.982, 6.095], [0.42, 6.954, 7.232], [9.96, 7.847, 10.736], [8.428, 6.353, 7.731], [4.273, 3.293, 9.904], [5.656, 6.439, 7.541], [10.39, 9.814, 12.302], [4.059, 3.789, 8.393], [3.063, 2.055, 12.235], [3.327, 2.23, 10.647], [7.101, 3.204, 9.567], [4.502, 2.638, 6.002], [7.608, 0.792, 7.933], [0.862, 3.185, 7.93], [8.03, 2.126, 8.805], [8.306, 7.65, 10.998], [5.883, 8.447, 15.121], [0.47, 4.538, 10.454], [9.959, 5.845, 7.971], [2.048, 3.235, 6.83], [7.988, 9.277, 11.304], [10.395, 0.1, 8.366], [7.289, 7.073, 9.808], [1.39, 3.783, 9.356], [3.802, 5.15, 6.197], [4.327, 9.639, 10.022], [4.438, 1.789, 13.082], [8.996, 0.065, 7.504], [2.037, 8.62, 10.921], [1.99, 4.942, 12.968], [0.916, 9.347, 8.105], [8.818, 3.027, 12.015], [5.692, 2.52, 9.86], [3.318, 5.853, 13.011], [6.688, 1.162, 6.617], [1.254, 5.367, 11.58], [2.917, 7.122, 7.713], [8.265, 6.712, 12.291], [4.05, 2.498, 20.451], [1.84, 3.586, 19.67], [9.252, 7.528, 20.781], [6.823, 0.185, 24.546], [9.772, 6.923, 18.749], [5.007, 9.076, 19.172], [8.753, 5.961, 22.905], [3.204, 7.986, 15.195], [2.881, 10.22, 17.749], [10.017, 3.921, 22.164], [6.89, 3.849, 17.712], [2.084, 0.507, 16.04], [6.767, 10.051, 19.729], [5.486, 2.287, 15.618], [9.976, 0.786, 18.55], [2.567, 8.976, 19.395], [0.262, 2.331, 21.282], [5.35, 5.761, 23.415], [9.22, 5.178, 19.755], [5.634, 2.208, 21.575], [3.377, 0.13, 20.309], [3.663, 9.352, 23.373], [2.773, 1.804, 18.995], [10.413, 5.843, 21.54], [7.689, 7.539, 22.199], [9.953, 3.846, 16.546], [4.313, 2.354, 17.816], [2.516, 4.268, 16.927], [6.735, 4.762, 24.389], [5.851, 5.548, 12.613], [0.455, 7.462, 22.669], [5.583, 9.804, 23.355], [2.201, 5.559, 18.463], [6.773, 8.259, 20.583], [7.497, 2.628, 22.456], [6.047, 6.158, 21.566], [8.433, 1.75, 17.623], [3.475, 7.872, 20.941], [2.075, 2.424, 22.29], [0.961, 6.364, 19.823], [2.827, 0.496, 22.118], [6.148, 7.832, 23.525], [5.834, 6.859, 18.005], [6.53, 5.58, 16.645], [3.116, 7.401, 18.272], [6.468, 0.217, 21.738], [4.709, 4.048, 22.392], [8.501, 5.82, 17.425], [3.596, 6.492, 23.917], [3.083, 4.145, 21.262], [6.308, 1.53, 19.566], [6.356, 1.866, 17.524], [8.631, 9.218, 22.816], [9.975, 0.753, 22.26], [8.78, 10.267, 19.818], [8.987, 2.348, 24.495], [0.162, 7.909, 15.588], [1.923, 5.587, 21.883], [4.543, 1.238, 22.942], [1.143, 3.302, 15.701], [0.578, 6.163, 17.409], [8.265, 0.877, 23.376], [0.622, 8.897, 19.613], [10.254, 9.228, 21.518], [8.389, 4.004, 23.59], [1.293, 1.882, 17.455], [1.058, 0.927, 19.978], [3.883, 5.375, 19.814], [2.546, 7.62, 22.673], [1.541, 9.551, 22.421], [5.126, 7.06, 19.908], [8.86, 3.865, 18.23], [7.002, 9.807, 15.373], [4.037, 3.368, 16.327], [9.686, 2.566, 19.592], [8.688, 9.577, 15.228], [0.966, 7.541, 13.065], [0.74, 0.504, 13.419], [4.904, 4.836, 16.015], [6.458, 10.344, 17.098], [4.642, 8.635, 17.025], [4.056, 9.131, 12.605], [1.589, 8.12, 14.574], [9.706, 5.864, 15.455], [8.523, 3.963, 13.3], [0.515, 1.668, 14.712], [9.009, 8.442, 17.604], [4.087, 10.502, 15.112], [0.21, 10.23, 16.88], [4.397, 8.885, 14.234], [7.45, 5.448, 13.184], [1.485, 9.855, 14.498]]}, "run_times": ["melt and quench of 2 cells with the learned potential PET-MAD, 64 runs (164 atoms): 3,118 to 6,490 s each on 4 vCPUs (AMD EPYC).", "r²SCAN relaxation in VASP, 128 runs (164 atoms): 824 to 10,440 s each on 16 vCPUs (AMD EPYC, Intel Xeon).", "HSE06 single point in VASP, 4 runs (164 atoms): 1,146 to 2,116 s each on 16 vCPUs (AMD EPYC)."]}